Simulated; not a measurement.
{"formula": "Cd2SeS", "space_group": "P-4m2", "property": "point defect", "of": {"defect": "S vacancy"}, "method": {"name": "HSE06 supercell at one k-point, with the atoms held where r²SCAN+rVV10 left them after a search in PBEsol, and corrected for its size", "program": "VASP 6.6.1, with our DFT code for the band gap and the permittivities, and pydefect 0.10.1 for the correction", "known_error": "Seven anion vacancies' levels were 0.5 eV from measured ones on average."}, "notes": ["Charges from +2 to −2 were calculated, in a supercell of 48 atoms whose images lie 11.2 Å apart. There, at one mean-value k-point, away from Γ, VASP relaxed 13 defect structures with PBEsol, and then, with r²SCAN+rVV10, the best at each charge that the defect held. A relaxation stops, often at its first step in the second functional, once it is predicted to gain under 4 meV more in the first or 8 meV in the second, and that gain is counted. One that runs out of steps may have up to 50 meV left. The size correction (after Kumagai and Oba) uses a static permittivity of 9.4.", "The remaining notes are on the crystal's structure and ground state.", "The gap in r²SCAN+rVV10 is typically 20 to 30% too narrow, by our tests."], "structure": {"cell": {"a": 4.226, "c": 5.973}, "sites": [["Cd", "2g", 0, 0.5, 0.2621], ["Se", "1a", 0, 0, 0], ["S", "1c", 0.5, 0.5, 0.5]], "relaxed_in": "r²SCAN+rVV10", "starting_structure": "a calculated one from the Open Quantum Materials Database"}, "values": {"host_band_gap_eV": 1.76, "stable_charges": [2, 0], "transition_levels": [{"charges": "+2/0", "above_valence_band_eV": 1.31, "below_conduction_band_eV": 0.45}]}, "ground_state": {"method": "r²SCAN+rVV10", "program": "our DFT code", "energy_above_hull_meV_per_atom": 7, "magnetic_order": "none"}, "notes_on_the_results": {"notes": ["VASP then ran HSE06 on four of the defect's structures and on the perfect cell, with the atoms held. Those are the states that were stable in r²SCAN or might become so, and the hybrid hasn't tested any other charge. The valence-band top is the perfect cell's highest level, moved by r²SCAN's step from its k-point to the true top, and the gap of 1.8 eV is HSE06's by our DFT code.", "As the Fermi level rises through the gap, the defect's charge goes from +2 to 0. (+2/0) lies 1.31 eV above the valence-band top and 0.45 eV below the conduction-band bottom. It takes more than one electron at once (negative U), and there the charge +1 lies 0.37 eV higher by a hydrogen-like estimate. No negative state was found to be stable in the gap (though the crossing (0/−1) lies only 0.47 eV inside the conduction band).", "Counting from the valence-band top, the study from r²SCAN+rVV10's energies, in the same gap, has (+2/0) at 1.06 eV.", "At a charge of +2, its 4 nearest Cd (at first 2.55 Å away) move about 0.75 Å outwards. At a charge of 0, its 4 nearest Cd (at first 2.55 Å away) move by up to 0.7 Å inwards."]}, "run_times": {"this_property": ["Our DFT code, r²SCAN single point, 2 runs (4 atoms): 4 s (96 k-points) and 8 s (392 k-points) on 4 vCPUs (AMD EPYC).", "Our DFT code, r²SCAN single point with band energies, 2 runs (4 atoms, 96 k-points): 6 s (bands at 3 k-points) and 7 s (bands at 78 k-points) on 4 vCPUs (AMD EPYC).", "Our DFT code, HSE06 single point with band energies (4 atoms, 245 k-points, bands at 1 k-point): 75 s on 16 vCPUs (Intel Xeon).", "Our DFT code, r²SCAN single point with band energies (4 atoms, 245 k-points, bands at 4 k-points): 10 s on 4 vCPUs (Intel Xeon).", "Our DFT code, r²SCAN DFPT Γ-point phonons, permittivity and Born charges with their ground state (4 atoms, 216 k-points, 1,000-point k-mesh for the density and further k-points of its own for the field's response): 3.3 min on 4 vCPUs (Intel Xeon).", "pydefect, finite-size charge corrections, 17 runs: 2 to 3 s each on 4 vCPUs (AMD EPYC), summing to 38 s.", "Its runs, timed or not, include those on the perfect crystal, and the semilocal search for the defect's structures."]}}